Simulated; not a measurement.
{"formula": "Hf3ZrO", "space_group": "Cm", "property": "Bader charges", "method": {"name": "r²SCAN, with Bader's analysis of the density", "program": "our DFT code", "known_error": "In our tests on over 100 crystals, our DFT code's and VASP's mean charges of an element differed by 0.01 e in the median, and by about 0.3 e at most, in perchlorates, where our DFT code's match a calculation with all the electrons."}, "notes": ["Sites are numbered by element in the order of the structure's list, and are given only where an element's atoms differ by 0.05 e or more.", "A Bader charge is not an oxidation state: in a salt it's usually smaller, and in an alloy it also counts how the atoms share the space.", "Our own script averages the atoms' charges, and gives any maximum of the density on a bond between two like atoms of a non-metal or metalloid to those atoms.", "Electrons between the atoms, as in an electride, count as an atom's unless the density has a maximum there.", "The values leave out spin–orbit coupling."], "values": {"mean_charges_e": {"Hf": 0.3, "Zr": 0.59, "O": -1.5}, "charges_of_unlike_sites_e": {"Hf1": 0.07, "Hf2": 0.22, "Hf3": 0.31, "Hf4": 0.46, "Zr1": 0.63, "Zr2": 0.54}, "mean_basin_volumes_Å3": {"Hf": 21.2, "Zr": 19.6, "O": 9.8}}, "structure": {"cell": {"a": 10.255, "b": 6.443, "c": 5.625, "beta": 89.98}, "sites": [["Hf", "2a", 0, 0, 0], ["Hf", "2a", 0.2465, 0, 0.6654], ["Hf", "4b", 0.248, 0.2492, 0.1669], ["Hf", "4b", 0.4971, 0.25, 0.4879], ["Zr", "2a", 0.4955, 0, 0.9979], ["Zr", "2a", 0.7486, 0, 0.675], ["O", "2a", 0.1178, 0, 0.3368], ["O", "2a", 0.3762, 0, 0.339]], "relaxed_in": "r²SCAN", "starting_structure": "a calculated one from the Alexandria database"}, "ground_state": {"method": "r²SCAN", "program": "our DFT code", "energy_above_hull_meV_per_atom": 59, "magnetic_order": "none"}, "run_times": {"this_property": ["Our DFT code, r²SCAN single point with Bader charges (10 atoms, 504 k-points): 48 s on 16 vCPUs (AMD EPYC)."]}}